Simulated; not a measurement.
{"what": "The least recoil energy that knocks SiI off a surface, as in sputtering and in the ion step of plasma atomic layer etching", "surface": "Si(111), with one H on each top Si atom, then modified (H replaced by I: 9 in the cell, or 7.8 per nm²)", "kick": "It's given to the group SiI, led by its Si, along the outward normal. All its atoms get the same velocity, whereas a real collision usually hits one. Of a recoil of the Si alone, only 18% would be the motion of the group as a whole, so its threshold could be quite different.", "series": "Other records change the material, its ending, the modifier, its coverage, the kicked atoms or the angle.", "method": "Born–Oppenheimer molecular dynamics in plane-wave PAW DFT, with r²SCAN in VASP, a cutoff of 400 eV and no dipole correction. It has a shifted 2×2 mesh, Gaussian smearing of 0.08 eV, whose free energy it follows, and the PAW files H, I and Si.", "search": "The kicked atoms are given one common velocity, and the rest start still, at 0 K. Velocity Verlet moves them on VASP's forces, with no thermostat and a time step that keeps each move under about 0.1 Å. As bonds stretch, the electrons are solved again from spin-polarised starts, and a lower state is taken. A trial near the threshold then goes back to about where that state became the lower. The energy that it still gains is added to the outward motion of the kicked atoms and their ligands. A trial ends once the leading atom has turned back, or has come clear, with whatever it carries, by 2.5 Å more than the covalent radii's sum and at least 4 Å, or by 0.8 Å less once it's over the whole slab and pulled by under 0.2 eV/Å. One that does neither in 1.6 ps or 700 steps, or that nears the slab's next image, counts as not leaving. One that is clear counts as leaving if it has energy to spare. That is its kinetic energy along the normal, less the binding that remains and the numerical drift of the total energy, of which a hot molecule, or one with atoms that weren't kicked, is charged only its rise's share. The binding comes from the slab and the fragment calculated apart, each neutral and as it stands. Kicks are tried until one that takes it off and one that doesn't lie within 6%. That assumes that a stronger kick never does less, which can fail where the atom runs into others or can take them with it. Where that seemed likely, a weaker kick was tried too.", "limits": "This is one site and one direction, and counts only the first flight. What leaves is taken to be neutral, and the electrons stay in their lowest state that was found. Their total spin is free to change, which a real flight may be too quick for, and would then cost more. There are no vibrations, which would spread the threshold, and no spin–orbit coupling, which would lower it for a heavy open-shell atom. It isn't the ion energy at which sputtering begins, since an ion passes on only part of its energy, and that has to be turned outwards.", "check_against_measurements": "Three thresholds in r²SCAN were checked against electron-beam damage. A threshold's largest part is the energy to free an atom, which was checked by 24 elements' cohesive energies, without zero-point or spin–orbit terms. In r²SCAN those are a mean of 0.36 eV (6%) off, and the differences between elements 0.51 eV (25%), of which 94% have the right sign. The three thresholds meet the marks that were set beforehand, but those differences miss theirs, of 20%, so a comparison between elemental solids is rough. Si's own cohesive energy is 4.67 eV, 0.2% over its sublimation enthalpy at 298 K (CODATA, 1989). Its bonds to other elements weren't checked.", "slab": "H₉I₉Si₅₄, over 115 Å². The slab was cut from the bulk crystal, with 3 bilayers and an H-capped back. The lowest bilayer and its H are held. The modified layer is the lowest, in r²SCAN+rVV10 in our DFT code, of those that learned potentials proposed after 12,472 trial structures. A plasma leaves a layer that is less ordered, and often thicker. Its lattice is r²SCAN+rVV10's, from our DFT code. Its free atoms were relaxed in r²SCAN in VASP, to a largest force of 0.03 eV/Å.", "threshold_in_r²SCAN": {"eV": 28.3, "between_eV": [27.52, 29.07], "found": "as the middle of those two kicks, to within 2.7%", "the_Si_leaves_just_above_it_as": "Si"}, "doubts": ["Some of these results are doubtful; see the notes after them."], "the_kicked_atoms": {"about": "In r²SCAN, before the kick. Bonds are judged by distance, up to 1.25 times the covalent radii's sum, but none is counted between a compound's cations, and only one for an H on a non-metal. Bader's charges scatter by about 0.1 e between like atoms, and divide a bond between the host's own atoms unreliably.", "kicked_mass_Da": 155.0, "depth_of_the_Si_under_the_highest_atom_Å": 2.45, "bonds_to_the_rest_Å": {"Si–Si": [2.35, 2.35, 2.35]}, "bonds_within_the_group_Å": {"Si–I": [2.45]}, "Bader_charges_e": {"the_kicked_Si": 0.49, "the_whole_group": 0.0, "mean_of_the_atoms_that_hold_it": {"Si": 0.01}}, "the_slab's_gap_on_these_k_points_eV": 0.83}, "frozen_removal_energy": {"about": "The energy to take the kicked atoms far away with every atom frozen, theirs and the slab's, as single points on the r²SCAN structure. The slab and the free atoms are each neutral, and each the lowest that a few starting spins led to. The other methods start from r²SCAN's electronic states, and only rVV10 has long-range dispersion. Nothing relaxes, so it's more than a desorption energy.", "eV": {"r²SCAN": 5.62, "r²SCAN+rVV10": 6.05, "PBEsol": 5.61, "RPBE": 4.33, "HSE06": 5.73}, "the_methods": "agree that it costs energy", "spread_eV": 1.72, "spread_%_of_r²SCAN's": 30.6, "moments_in_r²SCAN_μB": {"free SiI": 1, "the slab that is left": 0.0}, "note": "A level of the slab's is partly filled, by the smearing or at only some k-points, so its moment isn't an isolated vacancy's."}, "trials_in_r²SCAN": [{"kick_eV": 8.175, "outcome": "the Si turned back", "kicked_atoms_that_tore_off_the_Si": ["I"], "others_that_flew_clear_and_were_taken_out": ["I, with 4.66 eV along the normal"], "after_fs": 98, "steps_calculated": 33, "highest_rise_of_the_group's_centre_Å": 2.14, "gained_by_changes_of_spin_state_eV": 0.03, "drift_of_the_total_energy_%_of_the_kick": 0.3}, {"kick_eV": 10.22, "outcome": "the Si turned back", "kicked_atoms_that_tore_off_the_Si": ["I"], "others_that_flew_clear_and_were_taken_out": ["I, with 6.38 eV along the normal"], "after_fs": 87, "steps_calculated": 35, "highest_rise_of_the_group's_centre_Å": 2.25, "gained_by_changes_of_spin_state_eV": 0.01, "drift_of_the_total_energy_%_of_the_kick": 0.2}, {"kick_eV": 12.78, "outcome": "the Si turned back", "kicked_atoms_that_tore_off_the_Si": ["I"], "others_that_flew_clear_and_were_taken_out": ["I, with 8.48 eV along the normal"], "after_fs": 79, "steps_calculated": 36, "highest_rise_of_the_group's_centre_Å": 2.36, "gained_by_changes_of_spin_state_eV": 0.03, "drift_of_the_total_energy_%_of_the_kick": 0.2}, {"kick_eV": 19.81, "outcome": "the Si turned back", "kicked_atoms_that_tore_off_the_Si": ["I"], "others_that_flew_clear_and_were_taken_out": ["I, with 14.06 eV along the normal"], "after_fs": 74, "steps_calculated": 46, "highest_rise_of_the_group's_centre_Å": 2.84, "gained_by_changes_of_spin_state_eV": 0.01, "drift_of_the_total_energy_%_of_the_kick": 0.1}, {"kick_eV": 24.67, "outcome": "the Si turned back", "kicked_atoms_that_tore_off_the_Si": ["I"], "others_that_flew_clear_and_were_taken_out": ["I, with 17.06 eV along the normal"], "after_fs": 88, "steps_calculated": 52, "highest_rise_of_the_group's_centre_Å": 3.39, "gained_by_changes_of_spin_state_eV": 0.03, "drift_of_the_total_energy_%_of_the_kick": 0.1}, {"kick_eV": 27.52, "outcome": "the Si turned back", "kicked_atoms_that_tore_off_the_Si": ["I"], "others_that_flew_clear_and_were_taken_out": ["I, with 17.9 eV along the normal"], "after_fs": 190, "steps_calculated": 90, "highest_rise_of_the_group's_centre_Å": 3.99, "gained_by_changes_of_spin_state_eV": 0.05, "drift_of_the_total_energy_%_of_the_kick": 0.2}, {"kick_eV": 29.07, "outcome": "Si leaves", "kicked_atoms_that_tore_off_the_Si": ["I"], "others_that_flew_clear_and_were_taken_out": ["I, with 17.59 eV along the normal"], "after_fs": 140, "steps_calculated": 86, "highest_rise_of_the_group's_centre_Å": 5.13, "kinetic_energy_along_the_normal_eV": 1.63, "binding_that_remains_eV": 0.21, "spare_eV": 1.36, "gained_by_changes_of_spin_state_eV": 0.01, "drift_of_the_total_energy_%_of_the_kick": 0.2}, {"kick_eV": 30.71, "outcome": "SiI leaves, and is so stretched that it may come apart", "kicked_atoms_that_tore_off_the_Si": ["I"], "after_fs": 121, "steps_calculated": 77, "highest_rise_of_the_group's_centre_Å": 5.55, "kinetic_energy_along_the_normal_eV": 21.42, "binding_that_remains_eV": 0.24, "spare_eV": 21.13, "gained_by_changes_of_spin_state_eV": 0.01, "drift_of_the_total_energy_%_of_the_kick": 0.2}], "the_slowest_flight_that_left": {"about": "In r²SCAN, after the kick of 29.07 eV. The rise, the kinetic energy and the pull are along the normal, for the centre of mass of the kicked atoms with any ligands that hung on them, less any that have broken away. Their moment is that within the PAW spheres, which hold only part of it.", "columns": ["fs", "rise_Å", "kinetic_energy_eV", "the_cell's_potential_energy_eV", "pull_back_eV_per_Å", "moment_μB"], "rows": [[8.79, 0.53, 28.26, 0.77, 2.89, 0.0], [17.8, 1.05, 26.36, 2.31, 3.99, 0.0], [26.89, 1.56, 24.55, 3.54, 2.79, 0.26], [36.05, 2.06, 23.33, 4.38, 1.95, 0.19], [45.33, 2.56, 22.57, 5.04, 1.45, 0.07], [54.75, 3.05, 21.85, 5.75, 1.39, 0.06], [64.35, 3.55, 21.21, 6.52, 1.18, 0.06], [74.16, 4.05, 20.68, 7.3, 0.96, 0.02], [121.66, 4.53, 1.64, 8.79, 0.03, 0.48], [137.27, 5.06, 1.64, 8.82, -0.01, 0.51]], "hardest_pull_eV_per_Å": 3.99, "at_a_rise_of_Å": 1.05, "as_Si_comes_clear": {"angle_from_the_normal_deg": 7, "kinetic_energy_of_its_sideways_motion_eV": 0.02, "kinetic_energy_of_the_slab_eV": 1.04, "largest_move_of_an_atom_of_the_slab_Å": 0.51}}, "tests_of_the_method": {"The frozen removal energy in r²SCAN on a Γ-centred 3×3 mesh": {"eV": 5.62, "difference_eV": 0.0, "difference_%": -0.1}}, "structure": {"about": "In Å, with atoms counted from 0.", "cell": [[11.531, 0.0, 0.0], [-5.766, 9.986, 0.0], [0.0, 0.0, 25.0]], "symbols": ["Si", "Si", "Si", "Si", "Si", "Si", "Si", "Si", "Si", "Si", "Si", "Si", "Si", "Si", "Si", "Si", "Si", "Si", "H", "H", "H", "H", "H", "H", "H", "H", "H", "Si", "Si", "Si", "Si", "Si", "Si", "Si", "Si", "Si", "Si", "Si", "Si", "I", "I", "I", "Si", "Si", "Si", "Si", "Si", "Si", "Si", "Si", "Si", "Si", "Si", "Si", "I", "I", "I", "Si", "Si", "Si", "Si", "Si", "Si", "Si", "Si", "Si", "Si", "Si", "Si", "I", "I", "I"], "positions": [[1.922, 7.767, 3.496], [5.766, 1.11, 3.496], [3.844, 4.438, 3.496], [5.766, 7.767, 3.496], [9.609, 1.11, 3.496], [7.687, 4.438, 3.496], [-1.922, 7.767, 3.496], [1.922, 1.11, 3.496], [0.0, 4.438, 3.496], [0.0, 6.658, 4.28], [3.844, 0.0, 4.28], [1.922, 3.329, 4.28], [3.844, 6.658, 4.28], [7.687, 0.0, 4.28], [5.766, 3.329, 4.28], [-3.844, 6.658, 4.28], [0.0, 0.0, 4.28], [-1.922, 3.329, 4.28], [1.922, 7.767, 2.0], [5.766, 1.11, 2.0], [3.844, 4.438, 2.0], [5.766, 7.767, 2.0], [9.609, 1.11, 2.0], [7.687, 4.438, 2.0], [-1.922, 7.767, 2.0], [1.922, 1.11, 2.0], [0.0, 4.438, 2.0], [3.843, 6.659, 6.629], [7.687, 0.001, 6.629], [5.765, 3.33, 6.629], [1.921, 5.549, 7.415], [0.0, 8.878, 7.415], [3.843, 2.22, 7.415], [5.764, 5.547, 9.77], [3.842, 8.875, 9.77], [7.686, 2.218, 9.77], [3.842, 4.437, 10.536], [1.921, 7.766, 10.536], [5.764, 1.109, 10.536], [1.923, 7.776, 12.983], [3.845, 4.448, 12.983], [5.766, 1.118, 12.983], [7.687, 6.659, 6.629], [11.531, 0.001, 6.629], [9.609, 3.33, 6.629], [5.765, 5.549, 7.415], [3.843, 8.878, 7.415], [7.687, 2.22, 7.415], [9.608, 5.547, 9.77], [7.686, 8.875, 9.77], [11.53, 2.218, 9.77], [7.686, 4.438, 10.536], [5.764, 7.766, 10.536], [9.608, 1.109, 10.536], [5.767, 7.776, 12.983], [7.688, 4.448, 12.983], [9.611, 1.119, 12.983], [0.0, 6.659, 6.629], [3.843, 0.001, 6.629], [1.921, 3.33, 6.629], [-1.922, 5.549, 7.415], [-3.844, 8.878, 7.415], [0.0, 2.22, 7.415], [1.92, 5.547, 9.77], [-0.001, 8.875, 9.77], [3.842, 2.218, 9.77], [-0.001, 4.437, 10.536], [-1.923, 7.766, 10.536], [1.92, 1.109, 10.536], [-1.921, 7.776, 12.983], [0.001, 4.447, 12.983], [1.923, 1.119, 12.983]], "held_atoms": [0, 1, 2, 3, 4, 5, 6, 7, 8, 9, 10, 11, 12, 13, 14, 15, 16, 17, 18, 19, 20, 21, 22, 23, 24, 25, 26], "kicked_atoms": [36, 40], "direction_of_the_kick": [0, 0, 1], "moves_of_over_0.2_Å_by_the_end_of_the_trial_at_29.07_eV": {"Si 33": [-0.41, -0.18, 0.04], "Si 36": [-0.25, 0.13, 5.13], "I 40": [-0.01, 0.0, 7.63], "Si 63": [0.44, -0.25, 0.02], "Si 65": [-0.04, 0.45, 0.03]}}, "notes_on_the_results": {"doubts": ["A kick of 8.175 eV already tears I off the Si, which stays. So the kick that the Si needs doesn't show how strongly it's held."]}, "run_times": ["r²SCAN relaxation in VASP (72 atoms): 527 s on 32 vCPUs (AMD EPYC).", "single point in VASP (r²SCAN), 6 runs (70 to 72 atoms): 100 to 558 s each on 32 vCPUs (AMD EPYC, Intel Xeon).", "single points of a free atom or molecule in VASP, in several spin states (r²SCAN), 3 runs (1 to 2 atoms): 33 to 219 s each on 16 vCPUs (AMD EPYC, Intel Xeon).", "a leg of a r²SCAN trajectory in VASP, 15 runs (72 atoms): 1,066 to 5,617 s each on 32 vCPUs (AMD EPYC, Intel Xeon).", "single points in VASP (r²SCAN, r²SCAN+rVV10, PBEsol, RPBE), 2 runs (70 to 72 atoms): 163 to 175 s each on 32 vCPUs (AMD EPYC).", "single points of a free atom or molecule in VASP, in several spin states (r²SCAN, r²SCAN+rVV10, PBEsol, RPBE) (2 atoms): 65 s on 16 vCPUs (AMD EPYC).", "r²SCAN single point in VASP, with Bader's charges by critic2 (72 atoms): 110 s on 32 vCPUs (AMD EPYC).", "single points in VASP (r²SCAN, HSE06), 2 runs (70 to 72 atoms): 730 to 1,166 s each on 32 vCPUs (AMD EPYC).", "single points of a free atom or molecule in VASP, in several spin states (r²SCAN, HSE06) (2 atoms): 71 s on 16 vCPUs (AMD EPYC)."]}